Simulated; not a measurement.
{"material": "P6₃/mmc V₂AlC(0001) on P6₃/mmc Ta₃AlC₂(0001)", "family": "joints between two conductors", "design": {"substrate": "Ta3AlC2", "film": "V2AlC", "fit": 1}, "method": "One abrupt interface between two stoichiometric slabs in vacuum, at 0 K, with the film strained to the substrate. Indices are on the axes of each space group's standard setting. Each crystal was relaxed beforehand in r²SCAN+rVV10 in VASP. The learned potential PET-MAD ranked its faces and endings, and with D3 chose the arrangement, and but for magnetic metals and some other magnets set the film's thinning and inner displacements and each slab's far face, which DFT holds as they are. r²SCAN+rVV10 in our DFT code (PAW, 480 eV, dipole correction) relaxed up to 6 Å on each side of the interface, and the same atoms of each slab alone, for up to three pairs of endings. The values are those of the pair with the highest work of separation less the cost of its two cuts, which is the potential's less what the bare slabs gain in DFT.", "check_against_measurements": {"summary": "The works were compared with published values for 30 pairs. The 6 pairs of solid elements, whose values rest on estimated surface energies, were 0.27 J/m² off (root mean square), but the 24 of a metal on a carbide, nitride or boride, mostly measured as liquid drops and then raised by 28% (the median by which the solid metals' calculated surface energies exceed their liquids' measured surface tensions), were 1.3 J/m² too high on average, and their differences hardly beat predicting none (1.15 against 1.26 J/m²). The work functions of 41 faces, nearly all of elements, were 0.31 eV off, and 0.11 eV too low on average. Works between other compounds, and the distance, are unchecked. About a fifth of the library was added after this comparison: most of its magnets, ordered alloys and semimetals, every crystal of over 24 atoms, and those with Pr, Nd or a noble gas.", "properties": {"work of separation": {"bar": "missed, with an error in a change of 1.18 J/m², against a bar of 0.45 and 1.44 for predicting no change", "least_change_taken_as_resolved": "1.45 J/m²"}, "contact potential": {"bar": "missed, with an error in a change of 0.41 eV, against a bar of 0.30 and 0.82 for predicting no change", "least_change_taken_as_resolved": "0.45 eV"}}}, "warnings": ["Nothing tests how far the two crystals would react in time, or whether this interface could be grown. Other faces, endings or oxygen contents can give very different values."], "substrate": {"formula": "Ta3AlC2", "space_group": "P6_3/mmc", "lattice_lengths_A": [3.081, 3.081, 19.154], "face": "(0001)", "cells_in_the_ending": 1, "outer_planes_before_relaxing": "Ta, C at 1.3 Å, Ta at 2.6 Å", "on_the_relaxed_bare_face": "each element's outermost atom lies at a depth of 0.0 Å for Ta, 1.2 Å for C and 7.3 Å for Al", "bare_work_function_eV": 5.09}, "film": {"formula": "V2AlC", "space_group": "P6_3/mmc", "lattice_lengths_A": [2.88, 2.88, 13.097], "face": "(0001)", "cells_in_the_ending": 1, "outer_planes_before_relaxing": "V, C at 1.1 Å, V at 2.3 Å", "on_the_relaxed_bare_face": "each element's outermost atom lies at a depth of 0.0 Å for V, 1.0 Å for C and 4.3 Å for Al", "note": "The lattice lengths are the unstrained crystal's, and the bare levels the strained film's.", "bare_work_function_eV": 4.82}, "fit": "13 cells of V₂AlC(0001) on 12 of Ta₃AlC₂(0001), with [2-750] along [1-100], in 98.7 Å² and 248 atoms; the film is strained by +2.8% and +2.8% in the plane and −1.8% along its normal", "values": {"work_of_separation_J_per_m2": 5.4, "shortest_distance_across_A": 2.57, "contact_potential_eV": -0.27}, "standard_errors": {}, "definitions": {"work_of_separation_J_per_m2": "The energy to part the interface into two relaxed slabs, with the film still strained.", "shortest_distance_across_A": "The shortest distance between an atom of the substrate and one of the film.", "contact_potential_eV": "The film's work function less the substrate's, on the bare faces that join."}, "search": ["the learned potential PET-MAD, with D3's dispersion, relaxed 64 placings of 4 pairs of endings, and has a work of separation of 6.18 J/m² for this one", "Ta₃AlC₂ ends, before relaxing and in one cell of its face, in Ta, C at 1.3 Å, Ta at 2.6 Å", "V₂AlC ends, before relaxing and in one cell of its face, in V, C at 1.1 Å, V at 2.3 Å"], "other_endings": ["in the same DFT with V₂AlC ending in Al, V at 2.1 Å, which ranks 0.96 J/m² behind: contact potential −0.87 eV and work of separation 4.40 J/m², with a bare work function of 4.22 eV for V₂AlC and Al–Ta nearest across (its joined cell's furthest atom, of Al, moved 0.72 Å)"], "bonding": "shortest distance across 2.57 Å (V–Ta, the film's atom first); contacts within 1.17 times their covalent radii and 0.7 Å of both atoms' shortest: V–Ta 27.4 per nm² at 2.57–3.18 Å", "structure": {"cell_A": [[0.0, 10.674, 0.0], [-9.244, -5.337, 0.0], [0.0, 0.0, 43.2]], "symbols": "Al Ta C Ta C Ta Al Ta C Ta C Ta Al Ta C Ta C Ta Al Ta C Ta C Ta Al Ta C Ta C Ta Al Ta C Ta C Ta Al Ta C Ta C Ta Al Ta C Ta C Ta Al Ta C Ta C Ta Al Ta C Ta C Ta Al Ta C Ta C Ta Al Ta C Ta C Ta Al Ta C Ta C Ta Al Ta C Ta C Ta Al Ta C Ta C Ta Al Ta C Ta C Ta Al Ta C Ta C Ta Al Ta C Ta C Ta Al Ta C Ta C Ta Al Ta C Ta C Ta Al Ta C Ta C Ta Al Ta C Ta C Ta Al Ta C Ta C Ta Al Ta C Ta C Ta Al V C V Al V C V Al V C V Al V C V Al V C V Al V C V Al V C V Al V C V Al V C V Al V C V Al V C V Al V C V Al V C V Al V C V Al V C V Al V C V Al V C V Al V C V Al V C V Al V C V Al V C V Al V C V Al V C V Al V C V Al V C V Al V C V", "substrate_atoms": 144, "positions_from_the_learned_potential_A": [[-7.7, -2.67, 6.58], [-7.71, -0.89, 8.78], [-6.16, -1.78, 10.02], [-7.7, -2.67, 11.33], [-7.7, -0.89, 12.64], [-6.16, -1.78, 13.91], [-7.7, -2.67, 16.12], [-6.16, -1.78, 18.34], [-7.7, -0.89, 19.57], [-7.71, -2.66, 20.88], [-6.19, -1.76, 22.17], [-7.74, -0.86, 23.44], [-4.62, 8.0, 6.58], [-4.63, -0.89, 8.78], [-3.08, -1.78, 10.02], [-4.62, -2.67, 11.33], [-4.62, -0.89, 12.64], [-3.08, -1.78, 13.91], [-4.62, -2.67, 16.12], [-3.08, -1.78, 18.34], [-4.62, -0.9, 19.57], [-4.61, 8.01, 20.9], [-3.07, 8.86, 22.2], [-4.63, -0.94, 23.44], [-6.16, -0.01, 6.58], [-6.17, 1.78, 8.78], [-4.62, 0.89, 10.02], [-6.16, 0.0, 11.33], [-6.16, 1.78, 12.64], [-4.62, 0.89, 13.91], [-6.16, 0.0, 16.12], [-4.62, 0.89, 18.34], [-6.16, 1.78, 19.57], [-6.16, -0.0, 20.88], [-4.63, 0.85, 22.17], [-6.12, 1.8, 23.44], [-7.7, 2.66, 6.58], [-7.71, 4.45, 8.78], [-6.16, 3.56, 10.02], [-7.7, 2.67, 11.33], [-7.7, 4.45, 12.64], [-6.16, 3.56, 13.91], [-7.7, 2.67, 16.12], [-6.16, 3.56, 18.34], [-7.7, 4.45, 19.58], [-7.69, 2.67, 20.88], [-6.14, 3.57, 22.2], [-7.62, 4.56, 23.41], [-3.08, -0.01, 6.58], [-3.08, 1.78, 8.78], [-1.54, 0.89, 10.02], [-3.08, 0.0, 11.33], [-3.08, 1.78, 12.64], [-1.54, 0.89, 13.91], [-3.08, 0.0, 16.12], [-1.54, 0.89, 18.34], [-3.09, 1.77, 19.58], [-3.08, -0.02, 20.88], [-1.57, 0.82, 22.21], [-3.14, 1.7, 23.46], [-4.62, 2.66, 6.58], [-4.63, 4.45, 8.78], [-3.08, 3.56, 10.02], [-4.62, 2.67, 11.33], [-4.62, 4.45, 12.64], [-3.08, 3.56, 13.91], [-4.62, 2.67, 16.12], [-3.08, 3.56, 18.34], [-4.62, 4.46, 19.6], [-4.63, 2.67, 20.9], [-3.1, 3.52, 22.22], [-4.6, 4.49, 23.46], [-6.16, 5.33, 6.58], [-6.17, -3.56, 8.78], [-4.62, 6.23, 10.02], [-6.16, 5.34, 11.33], [-6.16, 7.12, 12.64], [-4.62, 6.23, 13.91], [-6.16, 5.34, 16.12], [-4.62, 6.23, 18.34], [-6.16, -3.55, 19.58], [-6.17, 5.36, 20.9], [-4.64, 6.26, 22.22], [-6.2, -3.47, 23.46], [-9.24, 5.33, 6.58], [-0.0, 1.78, 8.78], [-7.7, -4.45, 10.02], [0.0, 0.0, 11.33], [0.0, 1.78, 12.64], [-7.7, -4.45, 13.91], [0.0, 0.0, 16.12], [-7.7, -4.45, 18.34], [-0.01, 1.78, 19.58], [-9.24, 5.34, 20.87], [-7.75, -4.38, 22.21], [-0.14, 1.8, 23.41], [-1.54, 2.66, 6.58], [-1.54, 4.45, 8.78], [-0.0, 3.56, 10.02], [-1.54, 2.67, 11.33], [-1.54, 4.45, 12.64], [0.0, 3.56, 13.91], [-1.54, 2.67, 16.12], [0.0, 3.56, 18.34], [-1.55, 4.44, 19.59], [-1.56, 2.65, 20.9], [-0.02, 3.57, 22.2], [-1.59, 4.44, 23.46], [-3.08, 5.33, 6.58], [-3.08, 7.12, 8.78], [-1.54, 6.23, 10.02], [-3.08, 5.34, 11.33], [-3.08, 7.12, 12.64], [-1.54, 6.23, 13.91], [-3.08, 5.34, 16.12], [-1.54, 6.23, 18.34], [-3.07, 7.11, 19.59], [-3.08, 5.33, 20.93], [-1.5, 6.22, 22.22], [-3.05, 7.07, 23.46], [-9.24, -0.01, 6.58], [-0.0, 7.12, 8.78], [-7.7, 0.89, 10.02], [0.0, 5.34, 11.33], [0.0, 7.12, 12.64], [-7.7, 0.89, 13.91], [0.0, 5.34, 16.12], [-7.7, 0.89, 18.34], [-9.23, 1.77, 19.58], [-9.24, -0.01, 20.89], [-7.67, 0.9, 22.16], [-9.15, 1.77, 23.46], [-1.54, 8.0, 6.58], [-1.54, -0.89, 8.78], [-0.0, 8.89, 10.02], [-1.54, 8.01, 11.33], [-1.54, 9.78, 12.64], [0.0, 8.89, 13.91], [-1.54, 8.01, 16.12], [0.0, 8.89, 18.34], [-1.54, 9.77, 19.58], [-1.51, 7.99, 20.9], [-9.16, 3.56, 22.21], [-1.49, 9.65, 23.41], [-7.81, -0.43, 36.62], [-0.23, 4.5, 34.44], [-9.0, 0.8, 33.35], [-7.81, -0.43, 32.26], [-0.23, 4.49, 30.13], [-7.82, -0.43, 27.98], [-9.04, 0.83, 26.91], [-0.17, 4.53, 25.78], [-0.7, 2.86, 36.62], [-2.36, 2.44, 34.44], [-1.89, 4.09, 33.35], [-0.7, 2.85, 32.26], [-2.36, 2.44, 30.13], [-0.66, 2.88, 27.99], [-1.85, 4.13, 26.92], [-2.26, 2.5, 25.81], [-7.1, -3.3, 36.62], [-8.76, -3.71, 34.44], [-8.29, -2.07, 33.35], [-7.1, -3.3, 32.26], [-8.76, -3.72, 30.13], [-7.08, -3.34, 27.99], [-8.25, -2.06, 26.9], [-8.6, -3.74, 25.86], [-2.83, 0.8, 36.62], [-4.49, 0.39, 34.44], [-4.02, 2.03, 33.35], [-2.84, 0.8, 32.26], [-4.5, 0.39, 30.13], [-2.82, 0.84, 28.0], [-3.97, 2.06, 26.91], [-4.51, 0.44, 25.82], [-9.23, 5.32, 36.62], [-1.65, -0.43, 34.44], [-1.18, 1.21, 33.35], [-9.24, 5.32, 32.26], [-1.65, -0.43, 30.13], [-9.24, 5.32, 28.01], [-1.1, 1.27, 26.92], [-1.72, -0.28, 25.86], [-6.39, 4.5, 36.62], [-8.05, 4.09, 34.44], [-7.58, 5.73, 33.35], [-6.39, 4.5, 32.26], [-8.05, 4.08, 30.13], [-6.39, 4.45, 27.99], [-7.57, 5.63, 26.92], [-8.15, 3.95, 25.86], [-4.96, -1.25, 36.62], [-6.63, -1.66, 34.44], [-6.15, -0.02, 33.35], [-4.97, -1.25, 32.26], [-6.63, -1.67, 30.13], [-4.97, -1.25, 27.98], [-6.16, -0.02, 26.91], [-6.58, -1.68, 25.81], [-2.12, 8.6, 36.62], [-3.78, 8.19, 34.44], [-3.31, -0.84, 33.35], [-2.13, 8.6, 32.26], [-3.78, 8.19, 30.13], [-2.17, 8.62, 27.99], [-3.34, -0.81, 26.91], [-3.84, 8.24, 25.78], [-8.52, 2.45, 36.62], [-0.94, 7.37, 34.44], [-0.47, 9.01, 33.35], [-8.53, 2.44, 32.26], [-0.94, 7.37, 30.13], [-8.56, 2.44, 28.0], [-0.56, 9.05, 26.92], [-1.05, 7.43, 25.81], [-5.68, 1.63, 36.62], [-7.34, 1.21, 34.44], [-6.87, 2.86, 33.35], [-5.68, 1.62, 32.26], [-7.34, 1.21, 30.13], [-5.68, 1.63, 27.98], [-6.88, 2.81, 26.91], [-7.38, 1.17, 25.82], [-4.25, 6.55, 36.62], [-5.92, 6.14, 34.44], [-5.44, -2.89, 33.35], [-4.26, 6.55, 32.26], [-5.92, 6.13, 30.13], [-4.27, 6.54, 27.98], [-5.45, -2.94, 26.91], [-5.92, 6.02, 25.81], [-1.41, 5.73, 36.62], [-3.07, 5.32, 34.44], [-2.6, 6.96, 33.35], [-1.41, 5.73, 32.26], [-3.07, 5.31, 30.13], [-1.42, 5.74, 27.98], [-2.65, 6.98, 26.92], [-3.08, 5.32, 25.8], [-3.54, 3.68, 36.62], [-5.21, 3.26, 34.44], [-4.73, 4.91, 33.35], [-3.55, 3.67, 32.26], [-5.21, 3.26, 30.13], [-3.53, 3.68, 27.98], [-4.72, 4.86, 26.92], [-5.21, 3.2, 25.78]], "relaxed_positions_A": [[-7.7, -2.67, 6.58], [-7.71, -0.89, 8.78], [-6.16, -1.78, 10.02], [-7.7, -2.67, 11.33], [-7.7, -0.89, 12.64], [-6.16, -1.78, 13.91], [-7.7, -2.67, 16.12], [-6.16, -1.78, 18.34], [-7.71, -0.89, 19.58], [-7.72, -2.66, 20.9], [-6.18, -1.76, 22.18], [-7.73, -0.86, 23.47], [-4.62, 8.0, 6.58], [-4.63, -0.89, 8.78], [-3.08, -1.78, 10.02], [-4.62, -2.67, 11.33], [-4.62, -0.89, 12.64], [-3.08, -1.78, 13.91], [-4.62, -2.67, 16.12], [-3.08, -1.78, 18.34], [-4.62, -0.89, 19.59], [-4.62, 8.01, 20.9], [-3.08, 8.87, 22.21], [-4.64, -0.92, 23.47], [-6.16, -0.01, 6.58], [-6.17, 1.78, 8.78], [-4.62, 0.89, 10.02], [-6.16, 0.0, 11.33], [-6.16, 1.78, 12.64], [-4.62, 0.89, 13.91], [-6.16, 0.0, 16.12], [-4.62, 0.89, 18.34], [-6.16, 1.78, 19.58], [-6.16, 0.0, 20.9], [-4.63, 0.86, 22.19], [-6.13, 1.78, 23.47], [-7.7, 2.66, 6.58], [-7.71, 4.45, 8.78], [-6.16, 3.56, 10.02], [-7.7, 2.67, 11.33], [-7.7, 4.45, 12.64], [-6.16, 3.56, 13.91], [-7.7, 2.67, 16.12], [-6.16, 3.56, 18.34], [-7.7, 4.46, 19.59], [-7.69, 2.68, 20.91], [-6.14, 3.58, 22.22], [-7.63, 4.53, 23.46], [-3.08, -0.01, 6.58], [-3.08, 1.78, 8.78], [-1.54, 0.89, 10.02], [-3.08, 0.0, 11.33], [-3.08, 1.78, 12.64], [-1.54, 0.89, 13.91], [-3.08, 0.0, 16.12], [-1.54, 0.89, 18.34], [-3.09, 1.77, 19.59], [-3.08, -0.01, 20.91], [-1.57, 0.84, 22.23], [-3.14, 1.71, 23.49], [-4.62, 2.66, 6.58], [-4.63, 4.45, 8.78], [-3.08, 3.56, 10.02], [-4.62, 2.67, 11.33], [-4.62, 4.45, 12.64], [-3.08, 3.56, 13.91], [-4.62, 2.67, 16.12], [-3.08, 3.56, 18.34], [-4.63, 4.46, 19.6], [-4.63, 2.67, 20.91], [-3.1, 3.54, 22.23], [-4.61, 4.47, 23.49], [-6.16, 5.33, 6.58], [-6.17, -3.56, 8.78], [-4.62, 6.23, 10.02], [-6.16, 5.34, 11.33], [-6.16, 7.12, 12.64], [-4.62, 6.23, 13.91], [-6.16, 5.34, 16.12], [-4.62, 6.23, 18.34], [-6.17, -3.55, 19.59], [-6.16, 5.36, 20.91], [-4.63, 6.25, 22.23], [-6.2, -3.48, 23.49], [-9.24, 5.33, 6.58], [-0.0, 1.78, 8.78], [-7.7, -4.45, 10.02], [0.0, 0.0, 11.33], [0.0, 1.78, 12.64], [-7.7, -4.45, 13.91], [0.0, 0.0, 16.12], [-7.7, -4.45, 18.34], [-0.01, 1.78, 19.59], [-9.25, 5.34, 20.9], [-7.74, -4.4, 22.23], [-0.11, 1.82, 23.46], [-1.54, 2.66, 6.58], [-1.54, 4.45, 8.78], [-0.0, 3.56, 10.02], [-1.54, 2.67, 11.33], [-1.54, 4.45, 12.64], [0.0, 3.56, 13.91], [-1.54, 2.67, 16.12], [0.0, 3.56, 18.34], [-1.55, 4.44, 19.6], [-1.56, 2.66, 20.91], [-0.03, 3.57, 22.21], [-1.57, 4.45, 23.49], [-3.08, 5.33, 6.58], [-3.08, 7.12, 8.78], [-1.54, 6.23, 10.02], [-3.08, 5.34, 11.33], [-3.08, 7.12, 12.64], [-1.54, 6.23, 13.91], [-3.08, 5.34, 16.12], [-1.54, 6.23, 18.34], [-3.08, 7.12, 19.6], [-3.08, 5.34, 20.91], [-1.52, 6.22, 22.23], [-3.07, 7.09, 23.49], [-9.24, -0.01, 6.58], [-0.0, 7.12, 8.78], [-7.7, 0.89, 10.02], [0.0, 5.34, 11.33], [0.0, 7.12, 12.64], [-7.7, 0.89, 13.91], [0.0, 5.34, 16.12], [-7.7, 0.89, 18.34], [-9.24, 1.78, 19.59], [-9.24, 0.0, 20.91], [-7.68, 0.9, 22.18], [-9.16, 1.77, 23.49], [-1.54, 8.0, 6.58], [-1.54, -0.89, 8.78], [-0.0, 8.89, 10.02], [-1.54, 8.01, 11.33], [-1.54, 9.78, 12.64], [0.0, 8.89, 13.91], [-1.54, 8.01, 16.12], [0.0, 8.89, 18.34], [-1.54, 9.78, 19.59], [-1.52, 8.0, 20.91], [-9.19, 3.56, 22.23], [-1.51, 9.67, 23.47], [-7.82, -0.42, 36.67], [-0.24, 4.5, 34.5], [-9.01, 0.81, 33.41], [-7.82, -0.43, 32.31], [-0.24, 4.5, 30.18], [-7.82, -0.43, 28.04], [-9.05, 0.84, 26.94], [-0.18, 4.54, 25.83], [-0.71, 2.86, 36.67], [-2.37, 2.45, 34.5], [-1.9, 4.09, 33.41], [-0.71, 2.86, 32.31], [-2.37, 2.44, 30.18], [-0.68, 2.89, 28.05], [-1.86, 4.13, 26.97], [-2.25, 2.51, 25.86], [-7.11, -3.3, 36.67], [-8.77, -3.71, 34.5], [-8.3, -2.07, 33.41], [-7.11, -3.3, 32.31], [-8.77, -3.71, 30.18], [-7.09, -3.33, 28.06], [-8.25, -2.06, 26.95], [-8.62, -3.73, 25.92], [-2.84, 0.81, 36.67], [-4.5, 0.39, 34.5], [-4.03, 2.04, 33.41], [-2.84, 0.8, 32.31], [-4.5, 0.39, 30.18], [-2.83, 0.84, 28.06], [-3.97, 2.06, 26.95], [-4.51, 0.44, 25.85], [-9.24, 5.32, 36.67], [-1.66, -0.43, 34.5], [-1.19, 1.22, 33.41], [-9.24, 5.32, 32.31], [-1.66, -0.43, 30.18], [-9.24, 5.32, 28.07], [-1.11, 1.27, 26.98], [-1.73, -0.29, 25.92], [-6.39, 4.5, 36.67], [-8.06, 4.09, 34.5], [-7.58, 5.73, 33.41], [-6.4, 4.5, 32.31], [-8.06, 4.09, 30.18], [-6.39, 4.46, 28.05], [-7.57, 5.63, 26.98], [-8.14, 3.95, 25.91], [-4.97, -1.24, 36.67], [-6.64, -1.66, 34.5], [-6.16, -0.01, 33.41], [-4.98, -1.25, 32.31], [-6.64, -1.66, 30.18], [-4.98, -1.25, 28.04], [-6.16, -0.02, 26.93], [-6.6, -1.68, 25.85], [-2.13, 8.61, 36.67], [-3.79, 8.19, 34.5], [-3.32, -0.84, 33.41], [-2.13, 8.6, 32.31], [-3.79, 8.19, 30.18], [-2.17, 8.62, 28.05], [-3.35, -0.81, 26.96], [-3.86, 8.23, 25.83], [-8.53, 2.45, 36.67], [-0.95, 7.37, 34.5], [-0.47, 9.02, 33.41], [-8.53, 2.45, 32.31], [-0.95, 7.37, 30.18], [-8.57, 2.44, 28.06], [-0.56, 9.05, 26.97], [-1.06, 7.43, 25.85], [-5.68, 1.63, 36.67], [-7.35, 1.22, 34.5], [-6.87, 2.86, 33.41], [-5.69, 1.63, 32.31], [-7.35, 1.21, 30.18], [-5.69, 1.62, 28.05], [-6.88, 2.81, 26.96], [-7.38, 1.18, 25.85], [-4.26, 6.56, 36.67], [-5.92, 6.14, 34.5], [-5.45, -2.89, 33.41], [-4.27, 6.55, 32.31], [-5.92, 6.14, 30.18], [-4.28, 6.55, 28.05], [-5.46, -2.95, 26.95], [-5.92, 6.01, 25.86], [-1.42, 5.74, 36.67], [-3.08, 5.32, 34.5], [-2.61, 6.96, 33.41], [-1.42, 5.73, 32.31], [-3.08, 5.32, 30.18], [-1.42, 5.74, 28.05], [-2.66, 6.97, 26.97], [-3.08, 5.32, 25.87], [-3.55, 3.68, 36.67], [-5.21, 3.27, 34.5], [-4.74, 4.91, 33.41], [-3.56, 3.68, 32.31], [-5.21, 3.26, 30.18], [-3.54, 3.67, 28.05], [-4.72, 4.86, 26.97], [-5.2, 3.19, 25.83]], "largest_force_eV_per_A": 0.011}, "run_times": ["structure search with the learned potential PET-MAD and D3 (248 atoms): 264 s on 16 vCPUs (Intel Xeon).", "r²SCAN+rVV10 relaxation of a slab in our DFT code, 5 runs (104 to 248 atoms): 33 to 1,527 s each on 16 vCPUs (AMD EPYC, Intel Xeon).", "r²SCAN+rVV10 single point of a slab in our DFT code, 2 runs (248 atoms): 293 to 470 s each on 60 vCPUs (AMD EPYC, Intel Xeon).", "r²SCAN+rVV10 single point of a slab in our DFT code, 3 runs (104 to 144 atoms): 27 to 181 s each on 16 vCPUs (AMD EPYC)."]}